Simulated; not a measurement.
{"formula": "La2TeO6", "space_group": "P2_12_12_1", "property": "piezoelectric response", "method": {"name": "r²SCAN, from the Berry phases and stresses of strained cells, the Born charges and the vibrations at Γ, at 0 K", "program": "dft", "known_error": "In our tests of r²SCAN on three crystals like wurtzite, d₃₃ was 2 to 20% from the measured one, and a soft crystal's coefficients, or those whose electrons' and atoms' parts largely cancel, can be much further off."}, "notes": ["The coefficients are the independent ones of one domain, in Voigt's notation, with x along a and y in the plane of a and b. e is for a held strain, and d for a free crystal.", "The values leave out spin–orbit coupling.", "The remaining notes are on the crystal's structure and ground state.", "The gap in r²SCAN is typically 20 to 30% too narrow, by our tests."], "caution": "The crystal's structure or ground state is in some doubt; see the notes after the results.", "structure": {"cell": {"a": 5.527, "b": 9.481, "c": 10.396}, "sites": [["La", "4a", 0.0266, 0.1049, 0.4555], ["La", "4a", 0.0283, 0.2179, 0.8588], ["Te", "4a", 0.0407, 0.496, 0.3603], ["O", "4a", 0.0671, 0.8535, 0.0202], ["O", "4a", 0.1678, 0.9462, 0.2788], ["O", "4a", 0.176, 0.6341, 0.2472], ["O", "4a", 0.2018, 0.6371, 0.8252], ["O", "4a", 0.2157, 0.1115, 0.064], ["O", "4a", 0.2469, 0.5843, 0.491]], "relaxed_in": "r²SCAN", "starting_structure": "a calculated one from the Materials Project"}, "values": {"largest_longitudinal_e_C_per_m2": 0.17, "largest_longitudinal_d_pC_per_N": 1.7, "largest_shear_d_pC_per_N": 6.4, "size_of_hydrostatic_d_pC_per_N": 0.0, "largest_longitudinal_g_mV_m_per_N": 13.5, "largest_thickness_coupling_k2_percent": 0.1, "largest_shear_thickness_coupling_k2_percent": 0.6, "largest_clamped_film_e31f_C_per_m2": 0.33, "largest_harvesting_figure_GPa": 0.9, "e_C_per_m2": {"e14": 0.06, "e25": 0.33, "e36": 0.07}, "d_pC_per_N": {"d14": 1.4, "d25": 6.4, "d36": 1.1}, "elastic_constants_GPa": {"C11": 193, "C12": 88.7, "C13": 96.4, "C22": 172, "C23": 74.8, "C33": 167, "C44": 40.2, "C55": 51.0, "C66": 60.6}}, "ground_state": {"method": "r²SCAN", "program": "dft", "energy_above_hull_meV_per_atom": 0, "magnetic_order": "none"}, "notes_on_the_results": {"notes": ["The longitudinal e is largest in size along (x, y, z) = (0.58, 0.58, 0.58), at +0.17 C/m². Of that, +0.01 comes from the electrons with the atoms held, and +0.16 from the atoms' shifts.", "A plate's most nearly longitudinal thickness vibration has a coupling k² of up to 0.1%, with the plate's normal along (x, y, z) = (0.53, 0.59, 0.61). Along it, the static permittivity with the cell held is 14.3, and the stiffness against stretching is 181 GPa. A shear thickness vibration's k² is up to 0.6%, with the normal along (x, y, z) = (0.69, 0.73, 0.00). Its motion is along (x, y, z) = (0.00, 0.00, 1.00), with an e of 0.19 C/m² in size and a stiffness at zero field of 45.3 GPa. The static permittivity along that normal is 14.6.", "In a film that its substrate holds in the plane, the transverse coefficient e₃₁,f, which is the charge on its faces for a stretch in the plane, is up to 0.33 C/m² in size, with the film's normal along (x, y, z) = (0.27, 0.91, 0.30). With that normal, e₃₁,f is −0.33 C/m² for a stretch along (x, y, z) = (−0.70, −0.02, 0.71), against +0.20 for one across that. Of the −0.33, −0.06 comes from the electrons with the atoms held, and −0.27 from the atoms' shifts, to which the vibration at 126 cm⁻¹ (47% La, 43% O and 11% Te, by kinetic energy) gives −0.19. The harvesting figure e₃₁,f²/ε is up to 0.9 GPa, with the normal along (x, y, z) = (0.28, 0.91, 0.31), where the film's relative permittivity is 14.6.", "In size, the largest longitudinal d is 1.7 pC/N, along (x, y, z) = (0.58, 0.58, 0.58). The largest voltage coefficient g of a plate with electrodes on its faces, which is d over the free crystal's permittivity, both along its normal, is 13.5 mV m/N, along (x, y, z) = (0.57, 0.57, 0.58). The largest shear coefficient of any cut is 6.4 pC/N in size, with the field along b, and the shear in the plane normal to the field. The crystal isn't polar, so an equal pressure on all sides gives no polarisation.", "The remaining notes are on the crystal's structure and ground state.", "Learned potentials relaxed some other structures of this formula and put them higher, and DFT didn't calculate them, so one may still be lower."]}, "run_times": {"this_property": ["r²SCAN DFPT Γ-point phonons, permittivity and Born charges with their ground state (36 atoms, 24 k-points, further k-points of its own for the field's response): 4.5 min on 16 vCPUs (AMD EPYC).", "r²SCAN single point with Berry-phase polarisation, 7 runs (36 atoms, 45 k-points): 99 s to 2.4 min each on 16 vCPUs, summing to 14 min.", "Together these used 4.8 vCPU-hours."]}}